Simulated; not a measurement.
{"formula": "GaRhSe3", "space_group": "Pnma", "property": "spin–orbit splittings at the band edges", "method": {"name": "r²SCAN with spin–orbit coupling", "program": "dft", "known_error": "In our tests on 11 semiconductors with no atom heavier than tellurium, r²SCAN's split-off energies were typically 5% under the measured ones (in Carrier and Wei, arXiv:cond-mat/0403409), while its gaps are usually too narrow, and its spin splittings have had only one test against measurement (Sakano et al., arXiv:1205.3005)."}, "notes": ["The bands, and so the gap, were made self-consistent with spin–orbit coupling, with no atom moved.", "The crystal has an inversion, which with time reversal keeps every level twofold, so no band's spins are split.", "Coordinates of k are in the reciprocal axes of the conventional cell.", "The remaining notes are on the crystal's structure and ground state.", "The gap in r²SCAN+rVV10 is typically 20 to 30% too narrow, by our tests."], "structure": {"cell": {"a": 10.032, "b": 3.766, "c": 12.448}, "sites": [["Ga", "4c", 0.236, 0.25, 0.2031], ["Rh", "4c", 0.407, 0.25, 0.8916], ["Se", "4c", 0.2617, 0.25, 0.3938], ["Se", "4c", 0.4123, 0.25, 0.6867], ["Se", "4c", 0.4323, 0.25, 0.0902]], "relaxed_in": "r²SCAN+rVV10", "starting_structure": "a calculated one from the Alexandria database"}, "values": {"r²SCAN_gap_without_the_coupling_eV": 1.37, "r²SCAN_gap_with_the_coupling_eV": 1.31, "valence_top_at": "Γ", "conduction_bottom_at": "near k = (0.46, 0.27, 0)", "valence_spin_splitting_meV": 0, "valence_spin_splitting_coefficient_α_eV_Å": 0, "conduction_spin_splitting_meV": 0, "conduction_spin_splitting_coefficient_α_eV_Å": 0}, "ground_state": {"method": "r²SCAN+rVV10", "program": "dft", "energy_above_hull_meV_per_atom": 9, "magnetic_order": "none"}, "notes_on_the_results": {"notes": ["Without the coupling, neither edge is a threefold level that lies clear of the other bands, so no split-off energy is given."]}, "run_times": {"this_property": ["r²SCAN single point, 2 runs (20 atoms): 17 s (20 k-points) and 40 s (84 k-points) on 4 vCPUs (AMD EPYC).", "r²SCAN single point with band energies, 3 runs (20 atoms, 20 k-points): from 12 s (bands at 24 k-points) to 19 s (bands at 62 k-points) on 16 vCPUs (AMD EPYC), summing to 48 s.", "r²SCAN+SOC single point with band energies (20 atoms, 20 k-points, with a search for the band edges over many further k-points): 35 s on 16 vCPUs (AMD EPYC).", "Together these used 26 vCPU-minutes."]}}